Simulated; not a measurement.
{"formula": "Sb2Se3", "space_group": "Fdd2", "property": "orbital make-up of the electronic states", "method": {"name": "r²SCAN+rVV10, with Löwdin's projections of the states", "program": "our DFT code", "known_error": "In our tests on 61 crystals, our DFT code and VASP agreed within 0.05 eV on a centre and 1 point on a share nine times in ten, but another choice of orbitals often changes a share by 10 to 60% of itself, and typically moves a centre by 0.1 eV, or by 0.3 for an early metal's d and 0.7 for a metal's p."}, "notes": ["Our DFT code projects the states on free atoms' orbitals, made orthogonal by Löwdin's method, and our own script averages over energy, so counts and shares are approximate.", "A shell's centre is the mean energy of the middle 80% of its filled states, over all its element's atoms, and its marks are the means around their 10% and 90% points. Its count includes its share of the bonds, so a formally empty shell has one too.", "Energies are from the valence-band top, and states are counted down to −17 eV. A shell may have gaps between its marks, so its centre is a mean and needn't be a level. Weight in a distant band can pull a mark far out, and the centre too.", "The shares of the highest filled and the lowest empty state are means over any states that are degenerate with them. Those within 0.3 eV can differ, since a flatter band nearby can outweigh that state.", "The rest of the states lies in shells that aren't named, such as most elements' outer s, or in no orbital, as between the atoms.", "These states are calculated without spin–orbit coupling, which would split Sb 5p and Se 4p, and could mix or swap the make-up of the band edges.", "The remaining notes are on the crystal's structure and ground state.", "The ground state's two gaps alone don't show whether spin–orbit coupling has inverted the bands.", "With spin–orbit coupling a gap in r²SCAN+rVV10 is usually too narrow, unless the bands are inverted, so it needn't be nearer the real one than the gap without."], "caution": "The crystal's structure or ground state is in some doubt; see the notes after the results.", "structure": {"cell": {"a": 12.58, "b": 13.102, "c": 6.902}, "sites": [["Sb", "16b", 0.1213, 0.1967, 0], ["Se", "8a", 0, 0, 0.0743], ["Se", "16b", 0.0502, 0.1352, 0.6148]], "relaxed_in": "r²SCAN+rVV10", "starting_structure": "a calculated one from the Alexandria database"}, "values": {"filled_shells": {"Sb 5s": {"electrons_per_atom": 1.9, "centre_eV": -8.74, "lower_mark_eV": -12.7, "upper_mark_eV": -2.0}, "Sb 5p": {"electrons_per_atom": 2.5, "centre_eV": null, "lower_mark_eV": null, "upper_mark_eV": -1.8}, "Se 4p": {"electrons_per_atom": 4.4, "centre_eV": -2.87, "lower_mark_eV": -6.3, "upper_mark_eV": -0.9}}, "shares_within_0.3_eV_of_the_valence_band_top_percent": {"Se 4p": 72, "Sb 5s": 17, "Sb 5p": 8, "the rest": 2}, "shares_within_0.3_eV_of_the_conduction_band_bottom_percent": {"Sb 5p": 60, "Se 4p": 28, "Sb 5s": 4, "the rest": 9}, "shares_of_the_highest_filled_state_percent": {"Se 4p": 75, "Sb 5s": 19, "Sb 5p": 4, "the rest": 2}, "shares_of_the_lowest_empty_state_percent": {"Sb 5p": 66, "Se 4p": 22, "Sb 5s": 2, "the rest": 10}}, "ground_state": {"method": "r²SCAN+rVV10", "program": "our DFT code", "energy_above_hull_meV_per_atom": 107, "magnetic_order": "none"}, "notes_on_the_results": {"notes": ["Part of Sb 5p lies far down, among the s bands, which pull its lower mark down to −11.4 eV, and can pull its centre too, which comes out at −4.35 eV, so neither is given as a value.", "The remaining notes are on the crystal's structure and ground state.", "The crystal lies 107 meV per atom above another structure of this formula, a measured one (COD 1537807) in space group Pnma, whose strongest bonds, judged by their lengths, form chains.", "In r²SCAN+rVV10, a gap as narrow as this crystal's is often half the real one, or less."]}, "run_times": {"this_property": ["Our DFT code, r²SCAN+rVV10 single point with density of states (10 atoms, 6×6×6 k-mesh, 10×10×10 k-mesh for the density of states): 43 s on 16 vCPUs (AMD EPYC)."]}}